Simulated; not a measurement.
{"formula": "MgTi2O4", "space_group": "I4_1/a", "property": "electric field gradients and quadrupole couplings", "method": {"name": "r²SCAN+U (U = 1.4 eV on Ti)", "program": "dft", "known_error": "In our tests on 74 crystals, none a known magnet or with a U, 83 quadrupole couplings lay typically 10% from the measured ones, but small ones can be far off, and in four salts with nearly degenerate d orbitals Fe's Mössbauer splittings were mostly 1.6 to 3 times too large."}, "notes": ["The gradients are for atoms at rest. Vzz is the tensor's principal value of largest size. A coupling is the size of eQVzz/h, for the isotope's tabulated quadrupole moment Q (Stone, IAEA, INDC(NDS)-0833, 2021).", "The remaining notes are on the crystal's structure and ground state.", "r²SCAN+U can choose the wrong magnetic order, or give one to a crystal that really has none.", "A U can give moments to a compound with one d electron that really has none, as it does the metal SrVO₃, and VO₂, whose ions really pair.", "With a U, an order of the d orbitals can distort a crystal far more than it really does."], "caution": "The crystal's structure or ground state is in some doubt; see the notes after the results.", "values": {"sites": {"Mg": {"Vzz_1e21_V_per_m2": 0.25, "asymmetry": 0.11, "isotope": "25Mg", "quadrupole_coupling_size_MHz": 1.19, "highest_NQR_line_MHz": 0.357}, "Ti": {"Vzz_1e21_V_per_m2": 3.79, "asymmetry": 0.08, "Vzz_axis": "at right angles to c (towards a neighbouring O)", "isotope": "49Ti", "quadrupole_coupling_size_MHz": 22.6, "highest_NQR_line_MHz": 4.85}, "O": {"Vzz_1e21_V_per_m2": 1.1, "asymmetry": 0.73, "isotope": "17O", "quadrupole_coupling_size_MHz": 0.682, "highest_NQR_line_MHz": 0.189}}}, "structure": {"origin_choice": 2, "cell": {"a": 6.038, "c": 8.625}, "sites": [["Mg", "4a", 0, 0.25, 0.125], ["Ti", "8d", 0, 0, 0.5], ["O", "16f", 0.0116, 0.0211, 0.7442]], "relaxed_in": "r²SCAN+U (U = 1.4 eV on Ti)", "starting_structure": "a calculated one from the Materials Project"}, "ground_state": {"method": "r²SCAN+U", "program": "dft", "energy_above_hull_meV_per_atom": 0, "magnetic_order": "antiferromagnetic"}, "notes_on_the_results": {"notes": ["The gradients are those of the magnetic state, whose order, uneven filling of the orbitals or slight distortion can give a site a gradient or an asymmetry that the structure's symmetry forbids. Where it makes a site's atoms differ, the largest is given. Vzz runs from +1.06 to +1.10 at O. An NQR line leaves out the hyperfine field of that order, which would split it.", "The remaining notes are on the crystal's structure and ground state.", "The crystal's relaxation began in space group Fd-3m with 14 atoms in the primitive cell, and didn't keep that symmetry.", "The electrons with a U may settle in several states, and this is the lowest that a search found in this cell."]}, "run_times": {"this_property": ["r²SCAN+U single point with electric field gradients (28 atoms, 108 k-points, spin-polarised): 27 s on 16 vCPUs (AMD EPYC)."]}}